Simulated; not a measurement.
{"formula": "LiSrBS3", "space_group": "Pnma", "property": "a calculation that gave no result", "of": {"calculation": "band gap's change with temperature"}, "method": {"name": "the non-adiabatic theory of Allen, Heine and Cardona, with r²SCAN's electrons and harmonic phonons from displaced atoms in a supercell", "program": "VASP 6.6.1, and our DFT code for the ground state and the response to a field"}, "notes": ["The remaining notes are on the crystal's structure and ground state.", "The gap in r²SCAN is typically 20 to 30% too narrow, by our tests."], "structure": {"cell": {"a": 7.554, "b": 9.118, "c": 7.071}, "sites": [["Li", "4a", 0, 0, 0], ["Sr", "4c", 0.1422, 0.25, 0.4725], ["B", "4c", 0.2135, 0.25, 0.0385], ["S", "4c", 0.023, 0.25, 0.878], ["S", "8d", 0.1969, 0.5793, 0.6321]], "relaxed_in": "r²SCAN", "starting_structure": "a measured one from the Crystallography Open Database"}, "ground_state": {"method": "r²SCAN", "program": "our DFT code", "energy_above_hull_meV_per_atom": 0, "magnetic_order": "none"}, "notes_on_the_results": {"notes": ["In r²SCAN it has an imaginary phonon, of 7i meV, away from Γ, so there are no harmonic vibrations to average over. So soft a mode depends on the functional and the meshes, and needn't mean that the crystal distorts. That phonon's wave vector is (0.5, 0.5, 0.5), in the reciprocal axes of the cell that is given."]}, "run_times": {"this_calculation": ["Our DFT code, r²SCAN single point (24 atoms, 36 k-points): 9 s on 4 vCPUs (AMD EPYC).", "Our DFT code, r²SCAN DFPT permittivity and Born charges with their ground state (24 atoms, 36 k-points, further k-points of its own for the field's response): 14 s on 16 vCPUs (AMD EPYC).", "The learned potential PET-OMAD, relaxation, and quasi-harmonic phonons in supercells (24-atom unit cell): 4.6 min on 4 vCPUs (Intel Xeon).", "The learned potential PET-MAD, relaxation, and quasi-harmonic phonons in supercells (24-atom unit cell): 5.8 min on 4 vCPUs (Intel Xeon)."]}}